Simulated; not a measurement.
{"formula": "HfNb(PO4)3", "space_group": "R3c", "property": "large polarons", "method": {"name": "r²SCAN, by Fröhlich's model and Feynman's solution of it, from the band masses, the Born charges and the vibrations at Γ", "program": "dft", "known_error": "In our tests on six simple semiconductors and halides, the electrons' coupling lay within 20% of the value that follows from measurements in five (listed by Devreese, arXiv:cond-mat/0004497) and was half of it in CuCl (whose measured phonon we took from memory), and holes, edges of d or f bands and compounds of Pb, Bi or Po weren't tested."}, "notes": ["Spin–orbit coupling is left out. Where an edge is made of the levels of Hf, other than s levels, it can change that carrier's mass severalfold, and the other values change with the mass.", "Masses are in electron masses, at the polar phonons' energy from each band edge, and α is the Fröhlich coupling. The model leaves out short-range forces, which can trap a carrier whatever its α.", "Here k is in the reciprocal vectors of the cell that is given.", "The remaining notes are on the crystal's structure and ground state.", "In a wide-gap oxide of Ti, V, Nb, Ta, Mo or W, the gap in r²SCAN is typically 0 to 15% below the measured edge of absorption, by our tests."], "values": {"electron_frohlich_coupling": 5.3, "electron_polaron_binding_meV": 493, "electron_polaron_mass_m_e": null, "hole_frohlich_coupling": 9.25, "hole_polaron_binding_meV": null, "hole_polaron_mass_m_e": null, "mean_longitudinal_polar_phonon_meV": 86}, "structure": {"cell": {"a": 8.781, "c": 22.522}, "sites": [["Hf", "6a", 0, 0, -0.0016], ["Nb", "6a", 0, 0, 0.2155], ["P", "18b", 0.0564, 0.3813, 0.2745], ["O", "18b", 0.0231, 0.1967, 0.5534], ["O", "18b", 0.0439, 0.2003, 0.2647], ["O", "18b", 0.1453, 0.4602, 0.6179], ["O", "18b", 0.1739, 0.4665, 0.3295]], "relaxed_in": "r²SCAN", "starting_structure": "a calculated one from the Materials Project"}, "ground_state": {"method": "r²SCAN", "program": "dft", "energy_above_hull_meV_per_atom": 0, "magnetic_order": "none"}, "notes_on_the_results": {"notes": ["ε∞ is 3.09 and ε₀ is 10.2, and 1/ε∞ − 1/ε₀, as a mean over directions, is 0.226. The longitudinal polar modes that screen most lie between 53 and 155 meV.", "Electrons, at the zone-boundary point k = (0, 0.5, 1): the conductivity mass is 3.7, and α uses ⟨√m⟩² = 3.2. Summed over the polar modes, α is 5.30, and with a mean phonon of 86 meV the length √(ħ/2mω) is 3.7 Å. The polaron is bound by 493 meV, and its mass is 26. With the band's anisotropy, the coupling adds to the polaron's mass, to first order, as α = 6.64 would in a round band. By direction and band, the masses run from about 1.7 to 16 or more, so one mass stands for them only roughly. The polaron's mass counts as no value, since at so strong a coupling it rises steeply with any error in α, and the carrier may trap itself. Many carriers would lie further from the edge than the band was followed, so the conductivity mass and the polaron's mass are rough.", "Holes, at a point near k = (0, 0.3, 0.6): the conductivity mass is 9.6, and α uses ⟨√m⟩² = 9.8. Summed over the polar modes, α is 9.25, and with a mean phonon of 86 meV the length √(ħ/2mω) is 2.1 Å. The polaron is bound by 1030 meV, and its mass is 1200. With the band's anisotropy, the coupling adds to the polaron's mass, to first order, as α = 11.90 would in a round band. By direction and band, the masses run from about 3.7 to 74 or more, so one mass stands for them only roughly. The polaron's binding and mass count as no value, since so strongly coupled a carrier may well trap itself and hop, which a large polaron's model doesn't describe.", "Each band within 0.12 eV of an edge is calculated out to 0.4 Å⁻¹ from it, and interpolated smoothly between the calculated directions. The conductivity mass is from the carriers' mean squared speed in those bands, by Boltzmann's weights. Their kT is set to two fifths of the phonons' energy, so that a parabolic band's current would be carried at that energy.", "For the coupling and the range of masses, a band is taken as a parabola in each direction, which understates α and the polaron's mass where it flattens further out. Where it doesn't reach the phonons' energy, the parabola is fitted where it comes nearest to that, and is rough. In the coupling, a split-off band counts by its Boltzmann factor at 300 K, or is left out if it's over 0.04 eV away and flat in some direction. A polaron's mass is the conductivity mass times the factor that Feynman's whole solution gives for the ellipsoid that best fits its band."]}, "run_times": {"this_property": ["r²SCAN DFPT Γ-point phonons, permittivity and Born charges with their ground state (34 atoms, 25 k-points, further k-points of its own for the field's response): 3.0 min on 16 vCPUs (Intel Xeon).", "r²SCAN single point with band energies, 2 runs (34 atoms, 25 k-points): 76 s (bands at 98 k-points) and 2.5 min (bands at 196 k-points) on 16 vCPUs (Intel Xeon).", "Together these used 1.8 vCPU-hours."]}}